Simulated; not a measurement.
{"material": "amorphous Be₂P₂O₇ on 4H-SiC", "family": "amorphous insulators on GaN and silicon carbide", "design": {"channel": "4H-SiC", "host": "P", "guest": "Be", "share": 0.5, "nitrogen": 0}, "what": "one cell of amorphous Be₂P₂O₇", "formula": "Be22O77P22", "method": "Quenched from the melt with the learned potential PET-MAD, which also gave the vibrations, and relaxed with its cell in r²SCAN (our DFT code). The gap with vibrations is from one snapshot, so its difference from the gap at rest is noisy. A gap is at Γ. It passes over one filled level for every 20 anions, and up to as many empty ones that are spread over fewer than ten atoms. The optical permittivity is from r²SCAN in VASP.", "check_against_measurements": {"summary": "Barriers for holes were compared with 18 photoemission values from three groups, mostly of simple oxides on GaN. A change of insulator within one group's values was 0.63 eV off, against 1.03 eV for predicting no change, but among the metal oxides alone it was hardly better than predicting no change. Barriers for electrons failed the same check (1.6 eV off, no better than no change), and oxynitrides, the interface's own dipole and the other properties are unchecked.", "properties": {"barrier for holes": {"bar": "missed, with an error in a change of 0.63 eV, where 0.5 was allowed and predicting no change gives 1.03", "least_change_taken_as_resolved": "0.65 eV"}}, "failed": {"barrier for electrons": "an error in a change of 1.63 eV, against a bar of 0.50 and 1.60 for predicting no change"}}, "known_limit": "Against 12 measured cases on GaN and SiC, ten of this method's conduction edges were within about 0.8 eV, as often high as low. MgO's was about 3 eV too low, and that of an oxide of Al and Ti 1.5 eV too high. So a change in the barrier for electrons between insulators was no better than predicting none.", "caveats": ["By our own rule, a cell is partly crystallised if its cations' strongest Bragg peak is over half a perfect crystal's. Glassy ones have 0.15 to 0.4 of it, and some lie between.", "The hybrid's gaps of these glasses can miss those of real films by about 2 eV either way. Silica's is 9.9 eV against a measured 8.9 (Afanas'ev and Stesmans, 2000), and MgO's barriers on GaN are 2.3 eV for holes and 0.1 for electrons, against a measured 1.2 and 2.8 (Supardan and colleagues, 2019)."], "quench_ps": 14.7, "partly_crystallised": false, "density_g_cm3": 2.211, "optical_permittivity_zz": 2.182, "gap_ev": {"r2scan": 6.321, "hse06": 7.458, "dielectric_dependent_pbe0": 10.389, "dielectric_dependent_pbe0_with_vibrations": 10.081}, "cations": {"Be": {"anions_around": 3.318, "median_bond_angstrom": 1.563}, "P": {"anions_around": 4.0, "median_bond_angstrom": 1.518}}, "largest_force_left_ev_angstrom": 0.054, "structure_from_learned_potential": {"lattice_angstrom": [[11.756, 0.0, 0.0], [0.0, 11.756, 0.0], [0.0, 0.0, 11.756]], "sites_fractional": [["O", 0.9437, 0.649, 0.9677], ["Be", 0.7733, 0.689, 0.768], ["O", 0.3853, 0.209, 0.8592], ["O", 0.8837, 0.6295, 0.7313], ["Be", 0.0354, 0.3694, 0.9446], ["O", 0.5437, 0.5691, 0.1215], ["Be", 0.4735, 0.3033, 0.8547], ["O", 0.3132, 0.9107, 0.0625], ["O", 0.5336, 0.9832, 0.0328], ["Be", 0.2301, 0.5277, 0.0113], ["O", 0.5379, 0.7152, 0.5418], ["O", 0.6875, 0.6951, 0.0976], ["O", 0.6536, 0.671, 0.7114], ["O", 0.9504, 0.6223, 0.176], ["O", 0.7345, 0.8282, 0.3697], ["O", 0.4683, 0.8239, 0.8067], ["O", 0.5358, 0.8978, 0.4131], ["O", 0.0354, 0.0631, 0.0131], ["P", 0.3591, 0.3038, 0.4057], ["P", 0.8267, 0.1956, 0.5964], ["O", 0.6946, 0.0361, 0.362], ["O", 0.8992, 0.8418, 0.0465], ["O", 0.0914, 0.6603, 0.3336], ["O", 0.4516, 0.39, 0.4337], ["O", 0.0199, 0.0, 0.4117], ["Be", 0.9468, 0.2933, 0.7814], ["P", 0.5977, 0.2385, 0.6917], ["O", 0.0022, 0.2554, 0.8924], ["Be", 0.0398, 0.2988, 0.2458], ["Be", 0.9751, 0.9397, 0.3089], ["O", 0.5846, 0.5092, 0.5857], ["P", 0.3737, 0.529, 0.8256], ["O", 0.7357, 0.6373, 0.5131], ["Be", 0.7722, 0.9541, 0.6229], ["P", 0.8206, 0.3177, 0.3726], ["O", 0.1155, 0.406, 0.2533], ["O", 0.6057, 0.1233, 0.1794], ["P", 0.0074, 0.5781, 0.0633], ["O", 0.201, 0.9541, 0.5167], ["P", 0.3888, 0.896, 0.7347], ["O", 0.0785, 0.5396, 0.7093], ["O", 0.1925, 0.1199, 0.8641], ["O", 0.0599, 0.8809, 0.6693], ["P", 0.9424, 0.5224, 0.6916], ["O", 0.2609, 0.4322, 0.0976], ["P", 0.6226, 0.0092, 0.1214], ["O", 0.5829, 0.1114, 0.6888], ["Be", 0.1993, 0.2316, 0.5958], ["O", 0.9842, 0.4544, 0.0384], ["Be", 0.5275, 0.6982, 0.7999], ["P", 0.624, 0.631, 0.5853], ["O", 0.201, 0.1016, 0.367], ["O", 0.4397, 0.4274, 0.8663], ["O", 0.8792, 0.6443, 0.3727], ["O", 0.7931, 0.4372, 0.4072], ["P", 0.2686, 0.9149, 0.1833], ["Be", 0.4411, 0.8896, 0.0385], ["O", 0.4381, 0.6114, 0.753], ["O", 0.2805, 0.4827, 0.7334], ["O", 0.288, 0.1596, 0.6745], ["O", 0.9182, 0.3029, 0.2909], ["O", 0.9109, 0.2134, 0.6884], ["O", 0.2426, 0.7984, 0.2332], ["Be", 0.5674, 0.9969, 0.6392], ["P", 0.3016, 0.1311, 0.7989], ["O", 0.6594, 0.6266, 0.2997], ["O", 0.0797, 0.1867, 0.1832], ["O", 0.2695, 0.5592, 0.2673], ["P", 0.9731, 0.9189, 0.7546], ["O", 0.1029, 0.1448, 0.5486], ["O", 0.2648, 0.3017, 0.4926], ["Be", 0.8395, 0.5427, 0.4719], ["P", 0.9736, 0.6888, 0.2949], ["Be", 0.5494, 0.8478, 0.5373], ["O", 0.4063, 0.1861, 0.3744], ["O", 0.7435, 0.9996, 0.0756], ["O", 0.3153, 0.3483, 0.2831], ["O", 0.7851, 0.7567, 0.8816], ["O", 0.9893, 0.0331, 0.8066], ["O", 0.8542, 0.8972, 0.7071], ["O", 0.5746, 0.6526, 0.918], ["Be", 0.2093, 0.6762, 0.2722], ["P", 0.0556, 0.0698, 0.1376], ["O", 0.479, 0.768, 0.069], ["Be", 0.8612, 0.955, 0.0993], ["P", 0.6437, 0.9175, 0.3469], ["O", 0.3671, 0.0077, 0.8064], ["O", 0.5096, 0.3011, 0.6225], ["O", 0.5992, 0.2804, 0.8134], ["P", 0.5642, 0.6779, 0.0418], ["O", 0.7995, 0.0739, 0.5753], ["O", 0.1468, 0.9787, 0.1775], ["O", 0.3095, 0.5835, 0.9232], ["O", 0.2763, 0.8427, 0.704], ["O", 0.1399, 0.4312, 0.8829], ["O", 0.3476, 0.9857, 0.2567], ["O", 0.9137, 0.4224, 0.7685], ["O", 0.8682, 0.2533, 0.4853], ["Be", 0.0572, 0.1246, 0.8898], ["Be", 0.1811, 0.8925, 0.6275], ["Be", 0.7405, 0.6955, 0.382], ["P", 0.6712, 0.5804, 0.1809], ["O", 0.7475, 0.4866, 0.1538], ["O", 0.1359, 0.3324, 0.6867], ["O", 0.1316, 0.6095, 0.0615], ["O", 0.6536, 0.9099, 0.6023], ["O", 0.9451, 0.0141, 0.1938], ["O", 0.7137, 0.2577, 0.3349], ["O", 0.9568, 0.8143, 0.275], ["Be", 0.3259, 0.0878, 0.3374], ["Be", 0.5156, 0.407, 0.5444], ["O", 0.6095, 0.9102, 0.2149], ["O", 0.7158, 0.2665, 0.6298], ["Be", 0.666, 0.1453, 0.2945], ["P", 0.1577, 0.4382, 0.7534], ["P", 0.2377, 0.4407, 0.225], ["P", 0.13, 0.0512, 0.4634], ["O", 0.9256, 0.5047, 0.5662], ["P", 0.8977, 0.7729, 0.9396], ["O", 0.9872, 0.823, 0.8557], ["O", 0.4516, 0.9319, 0.6237]]}, "structure_after_r2scan": {"lattice_angstrom": [[11.836, 0.157, -0.004], [0.157, 11.388, -0.055], [-0.004, -0.055, 11.769]], "sites_fractional": [["O", 0.9265, 0.6441, 0.9733], ["Be", 0.7692, 0.697, 0.766], ["O", 0.3857, 0.2074, 0.8606], ["O", 0.8809, 0.637, 0.7315], ["Be", 0.0349, 0.3642, 0.9464], ["O", 0.5501, 0.5655, 0.1249], ["Be", 0.4726, 0.3029, 0.86], ["O", 0.3162, 0.911, 0.0556], ["O", 0.5341, 0.991, 0.0314], ["Be", 0.2198, 0.5258, 0.0078], ["O", 0.5354, 0.7124, 0.5411], ["O", 0.6939, 0.6879, 0.0954], ["O", 0.6518, 0.6663, 0.7118], ["O", 0.9462, 0.6202, 0.1814], ["O", 0.7347, 0.8367, 0.3703], ["O", 0.4769, 0.8192, 0.8055], ["O", 0.5332, 0.8995, 0.4112], ["O", 0.0325, 0.0584, 0.0069], ["P", 0.3538, 0.3046, 0.409], ["P", 0.8283, 0.1929, 0.5937], ["O", 0.6808, 0.0494, 0.3656], ["O", 0.8925, 0.8481, 0.0463], ["O", 0.0915, 0.6687, 0.3324], ["O", 0.4429, 0.3948, 0.4356], ["O", 0.0198, 0.002, 0.4118], ["Be", 0.951, 0.2917, 0.7761], ["P", 0.6012, 0.2379, 0.6935], ["O", 0.0021, 0.2514, 0.888], ["Be", 0.0367, 0.3048, 0.2399], ["Be", 0.9735, 0.9488, 0.3059], ["O", 0.5917, 0.5018, 0.5807], ["P", 0.3683, 0.53, 0.8337], ["O", 0.7373, 0.6416, 0.5156], ["Be", 0.7764, 0.9459, 0.6178], ["P", 0.8213, 0.3209, 0.3697], ["O", 0.1113, 0.4127, 0.254], ["O", 0.595, 0.1372, 0.1808], ["P", 0.999, 0.5756, 0.066], ["O", 0.1972, 0.9432, 0.5173], ["P", 0.3946, 0.8902, 0.733], ["O", 0.0779, 0.5466, 0.7184], ["O", 0.1939, 0.1198, 0.8646], ["O", 0.0681, 0.8539, 0.6736], ["P", 0.9444, 0.5276, 0.6932], ["O", 0.2548, 0.4293, 0.0968], ["P", 0.6194, 0.0204, 0.1217], ["O", 0.5954, 0.1063, 0.7015], ["Be", 0.1991, 0.2318, 0.5978], ["O", 0.9806, 0.4471, 0.0427], ["Be", 0.5322, 0.6877, 0.8009], ["P", 0.6255, 0.6281, 0.584], ["O", 0.2016, 0.0956, 0.369], ["O", 0.4305, 0.4268, 0.8844], ["O", 0.8832, 0.6524, 0.3787], ["O", 0.8006, 0.4445, 0.4087], ["P", 0.2717, 0.9166, 0.1761], ["Be", 0.4449, 0.8941, 0.0339], ["O", 0.437, 0.605, 0.758], ["O", 0.2789, 0.4791, 0.7401], ["O", 0.2896, 0.1587, 0.6758], ["O", 0.918, 0.2995, 0.2885], ["O", 0.9157, 0.2113, 0.6814], ["O", 0.2476, 0.7988, 0.2276], ["Be", 0.5745, 0.9913, 0.6477], ["P", 0.3021, 0.13, 0.8], ["O", 0.6648, 0.6297, 0.3003], ["O", 0.0822, 0.1953, 0.1701], ["O", 0.2695, 0.56, 0.267], ["P", 0.9785, 0.9048, 0.7511], ["O", 0.1053, 0.1441, 0.5512], ["O", 0.26, 0.3054, 0.4957], ["Be", 0.8476, 0.549, 0.475], ["P", 0.9726, 0.6944, 0.2962], ["Be", 0.5492, 0.8483, 0.5348], ["O", 0.4047, 0.1823, 0.3816], ["O", 0.741, 0.015, 0.0793], ["O", 0.3085, 0.3428, 0.2847], ["O", 0.7774, 0.7666, 0.8807], ["O", 0.9975, 0.0248, 0.7972], ["O", 0.8615, 0.8872, 0.6996], ["O", 0.5808, 0.6383, 0.9182], ["Be", 0.2091, 0.6802, 0.2731], ["P", 0.056, 0.0734, 0.1301], ["O", 0.488, 0.7696, 0.0635], ["Be", 0.8593, 0.9674, 0.0989], ["P", 0.6396, 0.9254, 0.3468], ["O", 0.3665, 0.0019, 0.8081], ["O", 0.5134, 0.2917, 0.6152], ["O", 0.5957, 0.2907, 0.8115], ["P", 0.5712, 0.672, 0.0405], ["O", 0.8024, 0.0678, 0.5716], ["O", 0.1486, 0.9811, 0.1709], ["O", 0.2988, 0.5924, 0.9252], ["O", 0.2875, 0.8318, 0.6981], ["O", 0.139, 0.431, 0.8894], ["O", 0.35, 0.9897, 0.2479], ["O", 0.9155, 0.4247, 0.7677], ["O", 0.8643, 0.2492, 0.4806], ["Be", 0.0588, 0.1184, 0.8842], ["Be", 0.1853, 0.8761, 0.6264], ["Be", 0.7427, 0.7004, 0.3841], ["P", 0.6766, 0.5754, 0.1838], ["O", 0.7509, 0.4743, 0.1611], ["O", 0.1326, 0.3322, 0.6913], ["O", 0.12, 0.6114, 0.0588], ["O", 0.658, 0.9023, 0.6005], ["O", 0.9468, 0.0247, 0.1911], ["O", 0.7115, 0.2705, 0.3308], ["O", 0.9507, 0.822, 0.2707], ["Be", 0.3257, 0.085, 0.3385], ["Be", 0.5156, 0.4028, 0.5414], ["O", 0.61, 0.9175, 0.2141], ["O", 0.7189, 0.2665, 0.634], ["Be", 0.6542, 0.1599, 0.2955], ["P", 0.1565, 0.4394, 0.7596], ["P", 0.2337, 0.4403, 0.2243], ["P", 0.1304, 0.0473, 0.4649], ["O", 0.935, 0.5095, 0.5672], ["P", 0.8891, 0.7744, 0.941], ["O", 0.9834, 0.8144, 0.8587], ["O", 0.4573, 0.9332, 0.6254]]}, "run_times": ["r²SCAN and HSE06 on the channel's crystal in our DFT code (8 atoms): 8 s on 16 vCPUs (Intel Xeon).", "melt, quench and vibrations of the glass with PET-MAD, 6 runs (121 atoms): 2,097 to 3,179 s each on 4 vCPUs (AMD EPYC).", "r²SCAN relaxation of the glass in our DFT code, 6 runs (121 atoms): 246 to 462 s each on 16 vCPUs (Intel Xeon).", "levels of the glass in our DFT code, once with HSE06 and twice with dielectric-dependent PBE0, 6 runs (121 atoms): 298 to 713 s each on 16 vCPUs (Intel Xeon).", "melt and quench of the insulator on the channel with PET-MAD, 10 runs (290 atoms): 1,028 to 1,959 s each on 16 vCPUs (AMD EPYC, Intel Xeon).", "r²SCAN relaxation of the stack in our DFT code, 10 runs (386 atoms): 204 to 654 s each on 16 vCPUs (Intel Xeon)."]}